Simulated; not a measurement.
{"formula": "Y2Si2O7", "space_group": "P2_1/m", "property": "band gap under pressure", "method": {"name": "r²SCAN, from cells of slightly less and more volume with the shape and atoms relaxed, at 0 K", "program": "dft", "known_error": "In our tests of r²SCAN on nine mostly stiff crystals without moments, the gap's dE/d ln V was on average 1.0 eV from the measured one and its dE/dP 7 meV per GPa, though a soft crystal's error per GPa can be many times that."}, "notes": ["The remaining notes are on the crystal's structure and ground state.", "A real form can lie above another if it is made at high pressure or temperature. DFT can also misrank two forms, as r²SCAN puts rutile above anatase, and hcp Co above bcc.", "The gap in r²SCAN is typically 20 to 30% too narrow, by our tests."], "caution": "Some of these results are doubtful; see the notes after them.", "structure": {"cell": {"a": 5.038, "b": 8.074, "c": 7.342, "beta": 108.82}, "sites": [["Y", "4f", 0.2296, 0.008, 0.2521], ["Si", "2e", 0.1532, 0.25, 0.5731], ["Si", "2e", 0.7131, 0.25, 0.1325], ["O", "2e", 0.428, 0.25, 0.1856], ["O", "2e", 0.9287, 0.25, 0.6871], ["O", "2e", 0.9897, 0.25, 0.3354], ["O", "4f", 0.2173, 0.5847, 0.9664], ["O", "4f", 0.3304, 0.0805, 0.5934]], "relaxed_in": "r²SCAN", "starting_structure": "a calculated one from the Materials Project"}, "values": {"gap_slope_with_pressure_meV_per_GPa": null, "gap_slope_with_log_volume_eV": null, "least_direct_gap_slope_with_log_volume_eV": null, "hydrostatic_bulk_modulus_GPa": 114}, "measured": ["Measured on Y2Si2O7 (γ, P21/c): bulk modulus 112 GPa (ceramic)."], "ground_state": {"method": "r²SCAN", "program": "dft", "energy_above_hull_meV_per_atom": 6, "band_gap_eV": 6.0, "magnetic_order": "none"}, "notes_on_the_results": {"notes": ["With 2% less and more volume (steps of 0.02 in ln V), and the shape and atoms relaxed, the pressure changes by +2.36 and −2.21 GPa, which is a bulk modulus of 114 GPa. Each 1% of volume changes a by 0.39%, b by 0.26% and c by 0.30%, and the angles too.", "The r²SCAN gap changes by +66 meV when squeezed and by −77 meV when stretched. Those make no single slope. The squeezed side alone gives a dE/d ln V of −3.32 eV and the stretched side −3.87, and neither counts as a result.", "The least direct gap changes by +67 meV when squeezed and by −79 meV when stretched. Those make no single slope. The squeezed side alone gives a dE/d ln V of −3.33 eV and the stretched side −3.94, and neither counts as a result.", "The remaining notes are on the crystal's structure and ground state.", "The crystal lies 6 meV per atom above another structure of this formula, a measured one (COD 2013549) in space group C2/m."]}, "run_times": {"this_property": ["r²SCAN relaxation in a fixed cell, 7 runs (22 atoms, 144 k-points): from 12 s (1 step) to 42 s (7 steps) on 16 vCPUs (AMD EPYC), summing to 3.5 min.", "r²SCAN single point with band energies, 3 runs (22 atoms, bands at 57 k-points): from 5 s to 8 s (both of those: 36 k-points) on 16 vCPUs (AMD EPYC), summing to 19 s.", "Together these used 62 vCPU-minutes."]}}